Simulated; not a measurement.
{"formula": "VCoRuIr", "space_group": "Pmmm", "property": "relaxed structure and formation energy", "method": {"name": "r²SCAN", "program": "dft", "known_error": "On magnetic metals in our tests, it missed measured formation enthalpies by 0.08 eV per atom and volumes by 2% on average. Its competing phases and elements may have used any of our builds. Put on one zero, their energies agreed within 0.13 meV per atom in nine of ten, but about one magnetic run in fifty ended in another state."}, "notes": ["A learned potential took the relaxation's first steps, and DFT finished it. No distortion of lower symmetry was looked for, except any that an order of spins or orbitals brings, so the crystal may be unstable against one.", "The values with spin–orbit coupling rest on a further run, with no atom moved and the spins started along c. All the others leave it out.", "The hull is built from a list of measured and predicted phases of these elements, in the same method. Most of those were relaxed by a learned potential and then loosely by DFT, which in a few left the potential's cell as it was.", "In our tests the cohesive energies of 22 transition metals missed by 0.4 eV per atom on average, and a compound carries its elements' errors in proportion.", "The states at the Fermi level are averaged over about 0.1 eV.", "Our list of phases has no other structure of this formula, so none was compared.", "r²SCAN puts the magnetic metals Cr, Fe and Co too low in energy beside many of their compounds, so one that has been made can seem unstable, most of all where that element is among its competing phases. In our tests, the formation energies of CoSb, Co₂P, Zr₂Co, HfCo₂, FeGe, FeSi and Cr₃Si lay about 0.1 to 0.2 eV per atom above measured ones, but those of Pt's alloys with Cr or Fe (CrPt₃, FePt, FePt₃ and Fe₃Pt) lay about as far below.", "r²SCAN can give a metal moments that are too large, or that the real one lacks, and can choose the wrong order."], "structure": {"cell": {"a": 3.596, "b": 3.762, "c": 3.779}, "sites": [["V", "1a", 0, 0, 0], ["Co", "1g", 0, 0.5, 0.5], ["Ru", "1f", 0.5, 0.5, 0], ["Ir", "1d", 0.5, 0, 0.5]], "relaxed_in": "r²SCAN", "before_relaxation": {"source": "a calculated one from the Alexandria database", "space_group": "Pmmm", "cell": {"a": 3.638, "b": 3.757, "c": 3.798}, "sites": [["V", "1a", 0, 0, 0], ["Co", "1g", 0, 0.5, 0.5], ["Ru", "1f", 0.5, 0.5, 0], ["Ir", "1d", 0.5, 0, 0.5]]}}, "values": {"formation_energy_eV_per_atom": -0.246, "energy_above_hull_meV_per_atom": 67, "cohesive_energy_eV_per_atom": 5.95, "band_gap_eV": 0.0, "states_at_fermi_level_per_eV_per_atom": 0.88, "unenhanced_sommerfeld_coefficient_mJ_per_K2_per_mol_of_atoms": 2.08, "density_g_per_cm3": 13.1, "volume_Å3_per_atom": 12.78, "magnetic_order": "antiferromagnetic", "kind_of_order_is_decided_in_this_method": true, "net_moment_μB_per_formula_unit": 0.0, "formation_energy_with_spin_orbit_eV_per_atom": -0.249, "band_gap_with_spin_orbit_eV": 0.0, "states_at_fermi_level_with_spin_orbit_per_eV_per_atom": 0.9, "dimensions_of_bonding": 3, "is_polar": false, "nearest_neighbours_Å": {"Co–Ir": 2.6, "V–Ru": 2.6}, "neighbours": {"V": "4 Ru at 2.60 Å, 4 Ir at 2.61 Å and 4 Co at 2.67 Å [cuboctahedron]", "Co": "4 Ir at 2.60 Å, 4 Ru at 2.61 Å and 4 V at 2.67 Å [cuboctahedron]", "Ru": "4 V at 2.60 Å, 4 Co at 2.61 Å and 4 Ir at 2.67 Å [cuboctahedron]", "Ir": "4 Co at 2.60 Å, 4 V at 2.61 Å and 4 Ru at 2.67 Å [cuboctahedron]"}, "shortest_distances_of_other_pairs_Å": {"V–V": 3.6, "Co–Co": 3.6, "Ru–Ru": 3.6, "Ir–Ir": 3.6}, "lowest_mixture_of_other_formulas": [{"formula": "V3Ru5", "space_group": "Pbam", "share_of_atoms": 0.4, "formation_energy_eV_per_atom": -0.29, "structure_is_by_analogy": true}, {"formula": "VIr3", "space_group": "P6_3/mmc", "share_of_atoms": 0.3, "formation_energy_eV_per_atom": -0.554, "structure_is_from": "the Materials Project"}, {"formula": "Co", "share_of_atoms": 0.25}, {"formula": "VIr", "space_group": "Cmmm", "share_of_atoms": 0.05, "formation_energy_eV_per_atom": -0.605, "structure_is_from": "the Materials Project"}], "energy_above_that_mixture_meV_per_atom": 67}, "notes_on_the_results": {"notes": ["The formation energy is relative to bcc V, ferromagnetic fcc Co (lower in r²SCAN than its usual form), hcp Ru and fcc Ir.", "The VIr₃ in the mixture lies 19 meV per atom below a measured form, which is in space group Pm-3m (COD 1538096)."]}, "run_times": {"relaxation_and_ground_state": ["The learned potential PET-OMat, first guess at the structure, which DFT may not use (4 atoms): 11 s on 4 vCPUs (AMD EPYC).", "r²SCAN single point, 3 runs (spin-polarised): from 20 s (4 atoms, 200 k-points) to 53 s (8 atoms, 432 k-points, light settings) on 4 vCPUs (AMD EPYC), summing to 1.7 min.", "r²SCAN relaxation, 5 runs (spin-polarised): from 11 s (4 atoms, 686 k-points, 5 steps) to 50 s (8 atoms, 2,156 k-points, 4 steps) on 16 vCPUs (AMD EPYC), summing to 2.2 min.", "r²SCAN single point, 11 runs (light settings): from 7 s (4 atoms, 896 k-points) to 28 s (8 atoms, 448 k-points, spin-polarised) on 4 vCPUs (AMD EPYC), summing to 3.4 min.", "r²SCAN single point, 2 runs (spin-polarised): 14 s (16 atoms, 224 k-points, light settings) and 36 s (8 atoms, 2,156 k-points) on 16 vCPUs (AMD EPYC).", "r²SCAN single point with band energies (8 atoms, 2,156 k-points, bands at 347 k-points, spin-polarised): 41 s on 16 vCPUs (AMD EPYC).", "r²SCAN single point with density of states (8 atoms, 216 k-points, 1,728-point k-mesh for the density of states, spin-polarised): 11 s on 16 vCPUs (Intel Xeon).", "r²SCAN+SOC single point with density of states (8 atoms, 216 k-points, 1,728-point k-mesh for the density of states): 34 s on 16 vCPUs (AMD EPYC).", "Together these used 92 vCPU-minutes."]}}